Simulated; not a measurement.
{"formula": "Ca2Sc2Sb2O", "space_group": "I4/mmm", "property": "magnetic ground state among collinear orders", "method": {"name": "r²SCAN", "program": "dft", "known_error": "On metals with no moment on V to Ni or in an f shell in our tests, it told rightly whether a magnet has a net moment or is an antiferromagnet in 4 of 7, gave moments to 7 of 18 that have no magnetic order, and made weak magnets' moments several times too large. Its competing phases and elements may have used any of our builds. Put on one zero, their energies agreed within 0.13 meV per atom in nine of ten, but about one magnetic run in fifty ended in another state."}, "notes": ["The moments are spins alone, and a site's is that within a sphere whose radius is about 0.4 of its atom's shortest bond.", "The values with spin–orbit coupling rest on a further run, with no atom moved and the spins started along c. All the others leave it out."], "caution": "Some of these results are doubtful; see the notes after them.", "values": {"magnetic_order": "antiferromagnetic", "kind_of_order_is_decided_in_this_method": true, "net_moment_μB_per_formula_unit": 0.0, "site_moments_μB": {"Sc": [0.25, -0.25, 0.0]}, "with_spin_orbit": {"sizes_of_spin_moments_μB": {"Sc": {"from": 0.0, "to": 0.25}}}, "without_it_on_the_same_k_points": {"sizes_of_spin_moments_μB": {"Sc": {"from": 0.0, "to": 0.25}}}, "list_of_orders": [{"order": "the ground state's order (spins opposed in half of the Sc–Sc pairs at 4.39 Å)", "energy_meV_per_magnetic_atom": -12.9}, {"order": "spins opposed in half of the Sc–Sc pairs at 3.11 Å and all at 4.39 Å", "energy_meV_per_magnetic_atom": -8.9}, {"order": "parallel spins (0.1 μB on Sc)", "energy_meV_per_magnetic_atom": 0}, {"order": "no moments", "energy_meV_per_magnetic_atom": 0.9}]}, "structure": {"cell": {"a": 4.397, "c": 16.46}, "sites": [["Ca", "4e", 0, 0, 0.169], ["Sc", "4c", 0, 0.5, 0], ["Sb", "4e", 0, 0, 0.3689], ["O", "2a", 0, 0, 0]], "relaxed_in": "r²SCAN", "starting_structure": "a calculated one from the Alexandria database"}, "ground_state": {"method": "r²SCAN", "program": "dft", "energy_above_hull_meV_per_atom": 25}, "notes_on_the_results": {"notes": ["By their coarse meshes of k-points, the list's energies can be several meV off.", "Spins are opposed in half of the Sc–Sc pairs at 4.40 Å and in all at 6.22 Å. The spins form alternating (101) layers, 4.2 Å apart. The pairs that O bridges at over 140° are Sc–O–Sc at 4.40 Å (180°), all parallel. Only some starts reach its moments, and DFT often gives such a metal moments that the real one lacks, so this one's may not be real.", "This is the lowest state found from nine collinear starts. The list's distances and energies, per magnetic atom, are from rougher runs with fewer k-points, on the structure relaxed from parallel spins. With the two compared states relaxed and with the full k-points, this state lies 12.3 meV per magnetic atom below parallel spins. The atoms that count as magnetic here are half of the Sc.", "In its magnetic order, a distortion strains the crystal by up to 0.3%, which is averaged out in the structure that is given."]}}